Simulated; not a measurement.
{"formula": "In2Te2S", "space_group": "I4_1md", "property": "Seebeck coefficient against doping and temperature", "of": {"carriers": "electrons"}, "method": {"name": "Boltzmann equation at a constant relaxation time, on HSE06's bands with spin–orbit coupling, as our own script fitted them to its levels and r²SCAN's", "program": "The DFT code and BoltzTraP2 26.3.1", "known_error": "In our only tests with gaps over 1 eV in r²SCAN, on three oxides and TiCoSb, whose gaps reach 2.2 eV, it fell short of all 14 measured coefficients, typically by a third."}, "notes": ["BoltzTraP2 interpolated the bands from 235 k-points that symmetry leaves distinct, and misses further points near the edges by about 1 meV.", "Each mass is that of one parabolic band with as many electrons and the same conductivity or Seebeck coefficient.", "The values without an axis are for grains of all orientations side by side.", "While one sign of carrier conducts, the coefficient depends on how the relaxation time changes with energy, and not on its length. The second set of values has scattering in proportion to the density of states, which in doped crystals missed measurements by more, nearly always falling short, and sometimes had the wrong sign.", "Doping only moves the Fermi level in the static crystal's bands, which is crude at 10²¹ per cm³. Phonon drag and polarons are left out, and whether the crystal can be so doped or so heated isn't calculated.", "The remaining notes are on the crystal's structure and ground state.", "The gap in r²SCAN+rVV10 is typically 20 to 30% too narrow, by our tests."], "caution": "Some of these results are doubtful; see the notes after them.", "values": {"net_doping_per_cm3": [1e+18, 1e+19, 1e+20, 1e+21], "seebeck_coefficient_microvolt_per_K": {"300 K": [-349, -188, -132, -51], "600 K": [-564, -375, -222, -89], "900 K": [-663, -466, -281, -116]}, "seebeck_coefficient_with_scattering_by_density_of_states_microvolt_per_K": {"300 K": [-264, -89, 35, -25], "600 K": [-400, -207, -45, -24], "900 K": [-496, -300, -118, -33]}, "seebeck_coefficient_by_axis_microvolt_per_K": {"a": {"300 K": [-352, -188, -133, -57], "600 K": [-569, -379, -227, -95], "900 K": [-669, -472, -287, -121]}, "c": {"300 K": [-343, -188, -132, -34], "600 K": [-555, -365, -210, -71], "900 K": [-648, -451, -265, -102]}}, "conductivity_over_relaxation_time_1e18_per_ohm_m_s": {"300 K": [0.091, 0.84, 5.6, 31], "600 K": [0.054, 0.52, 4.3, 28], "900 K": [0.037, 0.37, 3.4, 25]}, "conductivity_over_relaxation_time_by_axis_1e18_per_ohm_m_s": {"a": {"300 K": [0.093, 0.86, 5.7, 34], "600 K": [0.056, 0.54, 4.5, 31], "900 K": [0.04, 0.39, 3.7, 28]}, "c": {"300 K": [0.087, 0.78, 5.4, 25], "600 K": [0.05, 0.48, 3.9, 22], "900 K": [0.032, 0.32, 2.9, 19]}}, "undoped_seebeck_coefficient_microvolt_per_K": {"900 K": 164}, "undoped_seebeck_coefficient_with_scattering_by_density_of_states_microvolt_per_K": {"900 K": -369}, "undoped_seebeck_coefficient_by_axis_microvolt_per_K": {"a": {"900 K": 348}, "c": {"900 K": -892}}, "undoped_conductivity_over_relaxation_time_1e18_per_ohm_m_s": {"900 K": 9.4e-05}, "undoped_conductivity_over_relaxation_time_by_axis_1e18_per_ohm_m_s": {"a": {"900 K": 0.00012}, "c": {"900 K": 4.2e-05}}, "undoped_carriers_of_each_sign_per_cm3": {"900 K": 1100000000000000.0}, "fermi_level_above_the_conduction_band_bottom_eV": {"300 K": [-0.03, 0.04, 0.14, 0.28], "600 K": [-0.17, -0.05, 0.09, 0.27], "900 K": [-0.35, -0.17, 0.01, 0.24]}, "conductivity_mass_in_electron_masses": {"300 K": [0.31, 0.34, 0.5, 0.91], "600 K": [0.53, 0.54, 0.65, 1.0], "900 K": [0.75, 0.76, 0.82, 1.1]}, "seebeck_mass_in_electron_masses": {"300 K": [0.32, 0.4, 1.1, 1.7], "600 K": [0.87, 0.92, 1.2, 1.6], "900 K": [1.2, 1.2, 1.3, 1.4]}, "highest_power_factor_over_relaxation_time_1e10_W_per_m_K2_s": {"300 K": 12, "600 K": 28, "900 K": 39}, "doping_at_that_power_factor_per_cm3": {"300 K": 3e+20, "600 K": 4e+20, "900 K": 5e+20}, "seebeck_coefficient_at_that_power_factor_microvolt_per_K": {"300 K": -99, "600 K": -143, "900 K": -165}, "with_a_coefficient_of_at_least_100_microvolt_per_K": {"highest_power_factor_over_relaxation_time_1e10_W_per_m_K2_s": {"300 K": 12}, "doping_at_that_power_factor_per_cm3": {"300 K": 3e+20}, "seebeck_coefficient_at_that_power_factor_microvolt_per_K": {"300 K": -100}}, "gap_of_these_bands_eV": 1.79}, "structure": {"cell": {"a": 7.837, "c": 12.942}, "sites": [["In", "8b", 0, 0.2445, 0], ["Te", "8b", 0, 0.2363, 0.2163], ["S", "4a", 0, 0, 0.6443]], "relaxed_in": "r²SCAN+rVV10", "starting_structure": "a calculated one from the Alexandria database"}, "ground_state": {"method": "r²SCAN+rVV10", "program": "dft", "energy_above_hull_meV_per_atom": 126, "magnetic_order": "none"}, "notes_on_the_results": {"notes": ["The bands are r²SCAN's, corrected by a fit to HSE06's own levels at 35 k-points. Near the edges the fit misses a point that is left out of it by about 4 meV, on average.", "The bands have a gap of 1.79 eV, against a gap of 1.44 eV in r²SCAN with spin–orbit coupling.", "Within 0.3 eV of their bottom, the conduction bands have minima at Γ (one valley), at the zone-boundary point k = (0.5, 0, 0.5) (4 valleys, 0.13 eV higher) and at Γ (one valley, 0.24 eV higher). Here k is in the reciprocal axes of the conventional cell. Valleys with a barrier of under 15 meV between them count as one.", "The undoped values hang on the gap, and the coefficient above all on the assumption that electrons and holes have the same relaxation time. At 900 K the two sets disagree even in its sign, so the bands alone don't settle it. At 900 K they hold only for a perfect crystal, since a real one's defects can outnumber so few carriers. At 900 K the coefficient can be tens of μV/K off, since the sums count no state over 18 kT from the Fermi level. At 300 and 600 K the gap is too wide for the sums to give them.", "The highest power factor is sought among the dopings of 10¹⁷ to 10²¹ per cm³ that give the coefficient the carriers' own sign, and leave the Fermi level within 0.5 eV of the gap. At 300 K its coefficient is under 100 μV/K in size, so the carriers' own conduction of heat would leave a poor thermoelectric.", "The remaining notes are on the crystal's structure and ground state.", "Another structure of this formula, one from Alexandria in space group C2/m, lies 61 meV per atom below the crystal."]}, "run_times": {"this_property": ["r²SCAN single point, 2 runs (10 atoms): 10 s (3×3×3 k-mesh) and 19 s (5×5×5 k-mesh) on 4 vCPUs (AMD EPYC).", "r²SCAN single point with band energies, 2 runs (10 atoms, 3×3×3 k-mesh): 11 s (bands at 3 k-points) and 18 s (bands at 21 k-points) on 4 vCPUs (AMD EPYC).", "r²SCAN+SOC single point with band energies, 5 runs (10 atoms, 3×3×3 k-mesh): from 11 s (bands at 5 k-points) to 47 s (bands at 87 k-points) on 16 vCPUs (AMD EPYC), summing to 2.7 min.", "r²SCAN+SOC single point with band energies (10 atoms, 3×3×3 k-mesh, bands at 3 k-points): 23 s on 4 vCPUs (AMD EPYC).", "Gaussian-process model of a hybrid's correction to the bands, 3 runs: 2 s each on 4 vCPUs (Intel Xeon), summing to 6 s.", "HSE06+SOC single point with band energies, 3 runs (10 atoms, 16 k-points, light settings): from 89 s (bands at 9 k-points) to 4.2 min (bands at 12 k-points) on 32 vCPUs, summing to 7.2 min.", "BoltzTraP2, band interpolation and Boltzmann transport (10 atoms, 14 bands, 235 irreducible k-points): 7 s on 4 vCPUs (Intel Xeon).", "BoltzTraP2, band interpolation and search for valleys (10 atoms, 14 bands, 235 irreducible k-points): 7 s on 4 vCPUs (Intel Xeon).", "Together these used 4.7 vCPU-hours."]}}